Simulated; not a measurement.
{"formula": "Co2RhSe4", "space_group": "P-1", "property": "electric field gradients and quadrupole couplings", "method": {"name": "r²SCAN", "program": "dft", "known_error": "In our tests on 74 crystals, none a known magnet or with a U, 83 quadrupole couplings lay typically 10% from the measured ones, but small ones can be far off, and in four salts with nearly degenerate d orbitals Fe's Mössbauer splittings were mostly 1.6 to 3 times too large."}, "notes": ["The gradients are for atoms at rest. Vzz is the tensor's principal value of largest size. A coupling is the size of eQVzz/h, for the isotope's tabulated quadrupole moment Q (Stone, IAEA, INDC(NDS)-0833, 2021). A site's number counts its element's sites in the structure's order.", "The gradients are those of the magnetic state, whose order, uneven filling of the orbitals or slight distortion can give a site a gradient or an asymmetry that the structure's symmetry forbids. Where it makes a site's atoms differ, the largest is given. An NQR line leaves out the hyperfine field of that order, which would split it.", "The remaining notes are on the crystal's structure and ground state.", "Without a U, r²SCAN can turn an insulating sulfide or selenide with moments into a metal, as r²SCAN did GaV₄S₈ in our tests, though most such metals had no gap in HSE06 either.", "r²SCAN can give a metal moments that are too large, or that the real one lacks, and can choose the wrong order."], "caution": "Some of these results are doubtful; see the notes after them.", "values": {"sites": {"Co": {"Vzz_1e21_V_per_m2": -4.62, "asymmetry": 0.51, "Vzz_axis": "towards a neighbouring Se", "isotope": "59Co", "quadrupole_coupling_size_MHz": 46.9, "highest_NQR_line_MHz": 9.79}, "Rh": {"Vzz_1e21_V_per_m2": -3.19, "asymmetry": 0.4}, "Se1": {"Vzz_1e21_V_per_m2": -10.7, "asymmetry": 1.0}, "Se2": {"Vzz_1e21_V_per_m2": -11.6, "asymmetry": 0.61}}}, "structure": {"cell": {"a": 3.82, "b": 5.992, "c": 6.03, "alpha": 66.06, "beta": 76.98, "gamma": 86.21}, "sites": [["Co", "2i", 0.3768, 0.3242, 0.4401], ["Rh", "1a", 0, 0, 0], ["Se", "2i", 0.0754, 0.4503, 0.7645], ["Se", "2i", 0.4044, 0.0279, 0.2637]], "relaxed_in": "r²SCAN", "starting_structure": "a calculated one from the Alexandria database"}, "ground_state": {"method": "r²SCAN", "program": "dft", "energy_above_hull_meV_per_atom": 42, "magnetic_order": "antiferromagnetic"}, "notes_on_the_results": {"notes": ["By Löwdin's projections, Co's d orbitals hold 7.79 electrons, and dxy + dx²−y² − (dxz + dyz)/2 − dz² is −0.08, with z along the axis of Vzz. These counts move charge from anions to cations, so they compare only between sites with like neighbours, and to about 0.03 electron. A positive imbalance makes Vzz more positive, but uneven p orbitals, which aren't counted, often outweigh it.", "At Rh, Se1 and Se2, a coarser mesh of k-points may change the gradient by up to a quarter, or by 0.04 × 10²¹ V/m² where it is small.", "Where the asymmetry is near 1, Vzz's sign and axis say little."]}, "run_times": {"this_property": ["r²SCAN single point with electric field gradients, 2 runs (14 atoms, spin-polarised): 2.8 min (416 k-points) and 6.6 min (850 k-points) on 16 vCPUs (AMD EPYC).", "r²SCAN single point (14 atoms, 416 k-points, spin-polarised): 3.7 min on 16 vCPUs (AMD EPYC).", "Together these used 3.5 vCPU-hours."]}}